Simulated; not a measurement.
{"formula": "ScF3", "space_group": "Pm-3m", "property": "relaxed structure and ground state", "method": {"name": "PBE0", "program": "dft", "in_general": "The crystal is relaxed with density functional theory in a plane-wave PAW code, using PBE0, a hybrid functional with a quarter of exact exchange, with spin. DFT starts from a learned potential's guess (PET-MAD or PET-OMat) where that lies near the starting structure, and from the starting structure too where the guess goes far. A few collinear magnetic orders are tried wherever a moment survives, and the relaxation keeps the starting symmetry unless such an order lowers it. All this is at 0 K, for perfectly ordered crystals, without zero-point energy, spin–orbit coupling, a Hubbard U or long-range dispersion forces. Here r²SCAN relaxes each crystal first and searches its magnetic orders. PBE0 then relaxes it again on a coarser k-mesh, and its energy is corrected to the usual mesh by the change that r²SCAN shows between the two. In HSE06, where we tested it, that leaves an error of about 2 meV per atom in an insulator, and up to 20 in a metal. Where both functionals give a crystal no moments and a gap of over 0.15 eV, and r²SCAN shows that the coarser mesh displaces its structure, that is corrected in the same way."}, "structure": {"cell": {"a": 4.033}, "sites": [["Sc", "1a", 0, 0, 0], ["F", "3d", 0.5, 0, 0]], "relaxed_in": "PBE0", "starting_structure": "a measured one from the Crystallography Open Database", "before_relaxation": {"space_group": "Pm-3m", "cell": {"a": 4.012}, "sites": [["Sc", "1a", 0, 0, 0], ["F", "3d", 0.5, 0, 0]]}}, "values": {"volume_Å3_per_atom": 16.39, "density_g_per_cm3": 2.58, "formation_energy_eV_per_atom": -4.204, "band_gap_eV": 9.58, "least_direct_gap_eV": 10.09, "magnetic_order": "none"}, "measured": ["Measured at 300 K: a = 4.012 Å (Hu et al., Journal of the American Chemical Society, 2014; COD 4127282). The relaxed volume is 1.6% larger."], "notes_on_the_results": {"notes": ["Relaxed ScF₃: space group Pm-3m, 4 atoms in the primitive cell, 16.39 Å³ per atom, 2.58 g/cm³", "Neighbours: Sc has 6 F at 2.02 Å [ScF₆ octahedron]. F has 2 Sc at 2.02 Å (180° apart).", "Formation energy: −4.204 eV per atom, from hcp Sc (space group P6_3/mmc, ferromagnetic in the lowest state that our search found in PBE0, unlike the real metal) and F₂ molecules.", "Magnetism: no moments.", "r²SCAN had relaxed the crystal to 16.37 Å³ per atom.", "Band gap (PBE0): 9.58 eV, indirect, from R to Γ. The least direct gap is 10.09 eV, at Γ. On this structure r²SCAN's gap is 6.97 eV, and its least direct gap is 7.49 eV."]}, "run_times": {"this_calculation": ["r²SCAN single point, 4 runs (4 atoms): from 1 s (54 k-points) to 4 s (128 k-points, spin-polarised) on 4 vCPUs (Intel Xeon), summing to 10 s.", "r²SCAN relaxation (4 atoms, 128 k-points, 4 steps): 4 s on 4 vCPUs (AMD EPYC).", "PBE0 relaxation (4 atoms, 54 k-points, 3 steps): 5 s on 16 vCPUs (AMD EPYC).", "r²SCAN single point with band energies, 2 runs (4 atoms, 128 k-points): 2 s (bands at 45 k-points) and 2 s (bands at 4 k-points) on 4 vCPUs.", "PBE0 single point with band energies (4 atoms, 5×5×5 k-mesh, bands at 1 k-point): 6 s on 16 vCPUs (Intel Xeon).", "Together these used 4.1 vCPU-minutes."]}}